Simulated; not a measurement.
{"formula": "Sc3Zr2TaN6", "space_group": "C2/m", "property": "electric field gradients and quadrupole couplings", "method": {"name": "r²SCAN", "program": "dft", "known_error": "In our tests on 74 crystals, 83 quadrupole couplings of various elements lay typically 10% from the measured ones, and within 25% four times in five, though small ones can be far off."}, "notes": ["The gradients are for atoms at rest. Vzz is the tensor's principal value of largest size. A coupling is the size of eQVzz/h, for the isotope's tabulated quadrupole moment Q (Stone, IAEA, INDC(NDS)-0833, 2021). A site's number counts its element's sites in the structure's order.", "Spin–orbit coupling is left out, which can move the gradients at and beside Ta. In our tests it moved some heavy elements' by next to nothing, and Bi's in Bi₂Se₃ by over half."], "caution": "Some of these results are doubtful; see the notes after them.", "values": {"sites": {"Sc1": {"Vzz_1e21_V_per_m2": 1.62, "asymmetry": 0.08, "Vzz_axis": "towards a neighbouring N", "isotope": "45Sc", "quadrupole_coupling_size_MHz": 8.6, "highest_NQR_line_MHz": 1.84}, "Sc2": {"Vzz_1e21_V_per_m2": -0.71, "asymmetry": 0.37, "Vzz_axis": "towards a neighbouring N", "isotope": "45Sc", "quadrupole_coupling_size_MHz": 3.79, "highest_NQR_line_MHz": 0.8}, "Zr": {"Vzz_1e21_V_per_m2": -0.66, "asymmetry": 0.08, "isotope": "91Zr", "quadrupole_coupling_size_MHz": 2.81, "highest_NQR_line_MHz": 0.841}, "Ta": {"Vzz_1e21_V_per_m2": -3.1, "asymmetry": 0.36, "isotope": "181Ta", "quadrupole_coupling_size_MHz": 238, "highest_NQR_line_MHz": 50.3}, "N1": {"Vzz_1e21_V_per_m2": 0.9, "asymmetry": 0.17, "isotope": "14N", "quadrupole_coupling_size_MHz": 0.444, "highest_NQR_line_MHz": 0.352}, "N2": {"Vzz_1e21_V_per_m2": 0.88, "asymmetry": 0.11, "isotope": "14N", "quadrupole_coupling_size_MHz": 0.435, "highest_NQR_line_MHz": 0.338}}}, "structure": {"cell": {"a": 5.5, "b": 9.522, "c": 5.534, "beta": 109.4}, "sites": [["Sc", "2a", 0, 0, 0], ["Sc", "4g", 0, 0.3331, 0], ["Zr", "4h", 0, 0.167, 0.5], ["Ta", "2d", 0, 0.5, 0.5], ["N", "4i", 0.2567, 0, 0.749], ["N", "8j", 0.246, 0.3368, 0.7478]], "relaxed_in": "r²SCAN", "starting_structure": "a calculated one from the Alexandria database"}, "ground_state": {"method": "r²SCAN", "program": "dft", "energy_above_hull_meV_per_atom": 62, "magnetic_order": "none"}, "notes_on_the_results": {"notes": ["At Zr, Ta, N1 and N2, a coarser mesh of k-points may change the gradient by up to a quarter, or by 0.04 × 10²¹ V/m² where it is small."]}, "run_times": {"this_property": ["r²SCAN single point with electric field gradients, 2 runs (12 atoms): 11 s (9×9×9 k-mesh) and 19 s (1,584 k-points) on 16 vCPUs (AMD EPYC)."]}}